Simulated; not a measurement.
{"formula": "TlInCr2O8", "space_group": "P-3m1", "property": "electric field gradients and quadrupole couplings", "method": {"name": "r²SCAN", "program": "dft", "known_error": "In our tests on 74 crystals, 83 quadrupole couplings of various elements lay typically 10% from the measured ones, and within 25% four times in five, though small ones can be far off."}, "notes": ["The gradients are for atoms at rest. Vzz is the tensor's principal value of largest size. A coupling is the size of eQVzz/h, for the isotope's tabulated quadrupole moment Q (Stone, IAEA, INDC(NDS)-0833, 2021). A site's number counts its element's sites in the structure's order.", "Spin–orbit coupling is left out, which can move the gradients at and beside Tl and In. In our tests it moved some heavy elements' by next to nothing, and Bi's in Bi₂Se₃ by over half.", "We haven't compared a gradient at Tl with measurement, so the known error doesn't cover it.", "The remaining notes are on the crystal's structure and ground state.", "In a chromate or an alkali metal's vanadate, the gap in r²SCAN can be too wide, as four were by 15 to 23% in our tests."], "structure": {"cell": {"a": 5.599, "c": 7.5}, "sites": [["Tl", "1a", 0, 0, 0], ["In", "1b", 0, 0, 0.5], ["Cr", "2d", "1/3", "2/3", 0.2539], ["O", "2d", "1/3", "2/3", 0.0412], ["O", "6i", 0.1717, 0.8283, 0.3238]], "relaxed_in": "r²SCAN", "starting_structure": "a calculated one from the Alexandria database"}, "values": {"sites": {"Tl": {"Vzz_1e21_V_per_m2": -10.3, "asymmetry": 0.0}, "In": {"Vzz_1e21_V_per_m2": -2.72, "asymmetry": 0.0, "Vzz_axis": "along c", "isotope": "115In", "quadrupole_coupling_size_MHz": 50.7, "highest_NQR_line_MHz": 8.46}, "Cr": {"Vzz_1e21_V_per_m2": -0.62, "asymmetry": 0.0, "isotope": "53Cr", "quadrupole_coupling_size_MHz": 2.23, "highest_NQR_line_MHz": 1.12}, "O1": {"Vzz_1e21_V_per_m2": 2.43, "asymmetry": 0.0, "isotope": "17O", "quadrupole_coupling_size_MHz": 1.5, "highest_NQR_line_MHz": 0.451}, "O2": {"Vzz_1e21_V_per_m2": 6.05, "asymmetry": 0.24, "isotope": "17O", "quadrupole_coupling_size_MHz": 3.75, "highest_NQR_line_MHz": 1.11}}}, "ground_state": {"method": "r²SCAN", "program": "dft", "energy_above_hull_meV_per_atom": 12, "magnetic_order": "none"}, "notes_on_the_results": {"notes": ["By Löwdin's projections, In's p orbital along the axis of Vzz holds 0.40 electrons, and the two across it 0.36 each on average. These counts move charge from anions to cations, so they compare only between sites with like neighbours, and to about 0.03 electron. In our tests an imbalance of under 0.2 electron followed the gradient poorly.", "The remaining notes are on the crystal's structure and ground state.", "The crystal lies 12 meV per atom above another structure of this formula, one from our own calculations in space group C2/m."]}, "run_times": {"this_property": ["r²SCAN single point with electric field gradients (12 atoms, 240 k-points): 17 s on 4 vCPUs (Intel Xeon).", "r²SCAN single point (12 atoms, 240 k-points): 19 s on 4 vCPUs (Intel Xeon).", "Together these used 2.4 vCPU-minutes."]}}